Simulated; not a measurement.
{"formula": "EuPdGa3", "space_group": "Cmcm", "property": "Mössbauer parameters", "of": {"nucleus": "151Eu"}, "method": {"name": "r²SCAN", "program": "dft", "known_error": "In our tests its isomer shifts missed 26 measured ones by 1.3 mm/s on average, of a range of 14."}, "notes": ["The parameters are for atoms at rest. Velocities are for the γ ray of 21.54 keV. The coupling is eQVzz, for the ground level's tabulated quadrupole moment Q of +903 mb (Stone, IAEA, INDC(NDS)-0833, 2021).", "The isomer shift is against EuF₃, from the density at the nucleus by a straight line that is fitted to the measured shifts of 26 sites. It spreads the shifts of Eu(II) about half as widely again as they are measured. For Eu(III) it has held only in oxides and a fluoride. Beside Cl and Br, r²SCAN left that ion partly divalent, and its shift 4 mm/s too low. We haven't compared this nucleus's calculated couplings with measured ones.", "Spin–orbit coupling is left out, which can move the gradients at and beside Eu. In our tests it moved some heavy elements' by next to nothing, and Bi's in Bi₂Se₃ by over half.", "The gradients are those of the magnetic state, whose order, uneven filling of the orbitals or slight distortion can give a site a gradient or an asymmetry that the structure's symmetry forbids.", "In a metal, Eu that is really trivalent or of intermediate valence can come out too nearly divalent, with a shift that is several mm/s too low.", "The remaining notes are on the crystal's structure and ground state.", "r²SCAN puts Eu's filled 4f levels too high, which narrows the gap of a compound of divalent Eu or closes it, and its volume can be 5% too small.", "r²SCAN can choose the wrong magnetic order in a metal."], "caution": "The crystal's structure or ground state is in some doubt; see the notes after the results.", "values": {"sites": {"Eu": {"isomer_shift_mm_per_s": -9.1, "quadrupole_coupling_mm_per_s": -6.0, "Vzz_1e21_V_per_m2": -4.77, "asymmetry": 0.26, "Vzz_axis": "along c"}}}, "structure": {"cell": {"a": 6.381, "b": 10.347, "c": 5.882}, "sites": [["Eu", "4c", 0, 0.2331, 0.25], ["Pd", "4c", 0, 0.9026, 0.25], ["Ga", "4c", 0, 0.663, 0.25], ["Ga", "8e", 0.2833, 0, 0]], "relaxed_in": "r²SCAN", "starting_structure": "a calculated one from the Materials Project"}, "ground_state": {"method": "r²SCAN", "program": "dft", "energy_above_hull_meV_per_atom": 0, "magnetic_order": "antiferromagnetic"}, "notes_on_the_results": {"notes": ["No hyperfine field is given, since in our tests at Eu and Gd its contact part was 3 to 8 times the whole measured field.", "The remaining notes are on the crystal's structure and ground state.", "Learned potentials relaxed some other structures of this formula and put them higher, and DFT didn't calculate them, so one may still be lower."]}, "run_times": {"this_property": ["r²SCAN single point with electric field gradients, 2 runs (10 atoms, spin-polarised): 3.3 min (1,024 k-points) and 5.1 min (2,112 k-points) on 16 vCPUs (AMD EPYC)."]}}